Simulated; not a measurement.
{"formula": "SrMg8Al4", "space_group": "I4/mmm", "property": "relaxed structure and formation energy", "method": {"name": "r²SCAN", "program": "dft", "known_error": "On alloys and other crystals with few anions or none in our tests, it missed measured formation enthalpies by 0.05 eV per atom and volumes by 1.5% on average. Its competing phases and elements may have used any of our builds. Put on one zero, their energies agreed within 0.13 meV per atom in nine of ten, but about one magnetic run in fifty ended in another state."}, "notes": ["A learned potential took the relaxation's first steps, and DFT finished it. No distortion of lower symmetry was looked for, except any that an order of spins or orbitals brings, so the crystal may be unstable against one.", "The hull is built from a list of measured and predicted phases of these elements, in the same method. Most of those were relaxed by a learned potential and then loosely by DFT, which in a few left the potential's cell as it was.", "The states at the Fermi level are averaged over about 0.1 eV.", "A label such as Mg1 counts that element's sites, in the structure's order.", "The formation energy is relative to fcc Sr (ferromagnetic in r²SCAN, unlike the real metal; the moments lower that metal by about 8 meV per Sr atom), hcp Mg and fcc Al.", "Our list of phases has no other structure of this formula, so none was compared."], "structure": {"cell": {"a": 10.004, "c": 5.697}, "sites": [["Sr", "2a", 0, 0, 0], ["Mg", "8i", 0.3525, 0, 0], ["Mg", "8j", 0.2818, 0.5, 0], ["Al", "8f", 0.25, 0.25, 0.25]], "relaxed_in": "r²SCAN", "before_relaxation": {"source": "a calculated one from the Alexandria database", "space_group": "I4/mmm", "cell": {"a": 10.088, "c": 5.697}, "sites": [["Sr", "2a", 0, 0, 0], ["Mg", "8i", 0.3518, 0, 0], ["Mg", "8j", 0.2824, 0.5, 0], ["Al", "8f", 0.25, 0.25, 0.25]]}}, "values": {"formation_energy_eV_per_atom": -0.083, "energy_above_hull_meV_per_atom": 17, "cohesive_energy_eV_per_atom": 2.38, "band_gap_eV": 0.0, "states_at_fermi_level_per_eV_per_atom": 0.4, "unenhanced_sommerfeld_coefficient_mJ_per_K2_per_mol_of_atoms": 0.93, "density_g_per_cm3": 2.27, "volume_Å3_per_atom": 21.93, "magnetic_order": "none", "dimensions_of_bonding": 3, "is_polar": false, "nearest_neighbours_Å": {"Al–Al": 2.85, "Mg–Al": 2.9, "Mg–Mg": 2.95, "Sr–Mg": 3.53}, "neighbours": {"Sr": "12 Mg (4 at 3.53 and 8 at 3.59 Å) and 8 Al at 3.81 Å", "Mg1": "9 Mg at 2.95 to 3.53 Å, 4 Al at 3.06 Å and 1 Sr at 3.53 Å", "Mg2": "4 Al at 2.90 Å, 6 Mg (2 at 3.09, 2 at 3.15 and 2 at 3.18 Å) and 2 Sr at 3.59 Å [distorted icosahedron]", "Al": "2 Al at 2.85 Å, 8 Mg (4 at 2.90 and 4 at 3.06 Å) and 2 Sr at 3.81 Å [icosahedron]"}, "lowest_mixture_of_other_formulas": [{"formula": "Mg", "share_of_atoms": 0.615}, {"formula": "SrAl4", "space_group": "I4/mmm", "share_of_atoms": 0.385, "formation_energy_eV_per_atom": -0.26, "structure_is_from": "the Materials Project"}], "energy_above_that_mixture_meV_per_atom": 17}, "notes_on_the_results": {"notes": ["The relaxed crystal is itself among the listed phases, one from Alexandria.", "No moments survive from a start with parallel spins."]}, "run_times": {"relaxation_and_ground_state": ["The learned potential PET-MAD, first guess at the structure, which DFT may not use (13 atoms): 8 s on 4 vCPUs (Intel Xeon).", "r²SCAN single point, 4 runs (13 atoms): from 6 s (108 k-points, light settings) to 15 s (108 k-points, spin-polarised, light settings) on 4 vCPUs (AMD EPYC), summing to 50 s.", "r²SCAN relaxation (13 atoms, 160 k-points, 4 steps): 8 s on 16 vCPUs (AMD EPYC).", "r²SCAN single point with band energies (13 atoms, 160 k-points, bands at 84 k-points): 11 s on 16 vCPUs (AMD EPYC).", "Together these used 8.9 vCPU-minutes."]}}